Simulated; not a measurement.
{"formula": "Hf3Se2", "space_group": "I4/mmm", "property": "electric field gradients and quadrupole couplings", "method": {"name": "r²SCAN+rVV10", "program": "dft", "known_error": "In our tests on 74 crystals, 83 quadrupole couplings of various elements lay typically 10% from the measured ones, and within 25% four times in five, though small ones can be far off."}, "notes": ["The gradients are for atoms at rest. Vzz is the tensor's principal value of largest size. A coupling is the size of eQVzz/h, for the isotope's tabulated quadrupole moment Q (Stone, IAEA, INDC(NDS)-0833, 2021). A site's number counts its element's sites in the structure's order.", "Spin–orbit coupling is left out, which can move the gradients at and beside Hf. In our tests it moved some heavy elements' by next to nothing, and Bi's in Bi₂Se₃ by over half."], "caution": "Some of these results are doubtful; see the notes after them.", "values": {"sites": {"Hf1": {"Vzz_1e21_V_per_m2": 28.7, "asymmetry": 0.0, "Vzz_axis": "along c (towards a neighbouring Se)", "isotope": "177Hf", "quadrupole_coupling_size_MHz": 2337, "highest_NQR_line_MHz": 501}, "Hf2": {"Vzz_1e21_V_per_m2": 13.4, "asymmetry": 0.0, "Vzz_axis": "along c", "isotope": "177Hf", "quadrupole_coupling_size_MHz": 1090, "highest_NQR_line_MHz": 234}, "Se": {"Vzz_1e21_V_per_m2": 6.02, "asymmetry": 0.0}}}, "structure": {"cell": {"a": 3.542, "c": 16.819}, "sites": [["Hf", "2a", 0, 0, 0], ["Hf", "4e", 0, 0, 0.393], ["Se", "4e", 0, 0, 0.1692]], "relaxed_in": "r²SCAN+rVV10", "starting_structure": "a calculated one from the Alexandria database"}, "ground_state": {"method": "r²SCAN+rVV10", "program": "dft", "energy_above_hull_meV_per_atom": 39, "magnetic_order": "none"}, "notes_on_the_results": {"notes": ["At Se, a coarser mesh of k-points may change the gradient by up to a quarter, or by 0.04 × 10²¹ V/m² where it is small."]}, "run_times": {"this_property": ["r²SCAN+rVV10 single point with electric field gradients (5 atoms, 3,888 k-points): 15 s on 16 vCPUs (AMD EPYC).", "r²SCAN+rVV10 single point with electric field gradients (5 atoms, 1,944 k-points): 25 s on 4 vCPUs (AMD EPYC).", "Together these used 5.7 vCPU-minutes."]}}